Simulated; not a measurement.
{"formula": "HfTa2", "space_group": "P6_3/mmc", "property": "plasma frequency and Fermi velocity", "method": {"name": "r²SCAN", "program": "The DFT code and BoltzTraP2 26.3.1", "known_error": "In our tests on 28 metals, its plasma frequencies missed the measured ones by 13% in the median and were mostly too high, most of all in the magnets Fe and FeSn, at 1.7 and 2.6 times the measured."}, "notes": ["BoltzTraP2 interpolated the bands from 1188 irreducible k-points. The sums over the Fermi surface are at 300 K, without spin–orbit coupling. The plasma frequency is Drude's, unscreened. All electrons are taken to have one mean free path λ, which isn't calculated. Correlations that make electrons heavier are left out."], "values": {"plasma_frequency_eV": 3.15, "rms_fermi_velocity_1e5_m_per_s": 2.12, "resistivity_times_mean_free_path_1e-16_ohm_m2": 11.4, "lowest_plasma_frequency_eV": 2.77, "highest_plasma_frequency_eV": 3.33, "resistivity_times_mean_free_path_along_best_axis_1e-16_ohm_m2": 10.0, "resistivity_times_mean_free_path_along_worst_axis_1e-16_ohm_m2": 15.8}, "structure": {"cell": {"a": 5.537, "c": 8.902}, "sites": [["Hf", "4f", "1/3", "2/3", 0.0631], ["Ta", "2a", 0, 0, 0], ["Ta", "6h", 0.8292, 0.6584, 0.25]], "relaxed_in": "r²SCAN", "starting_structure": "a calculated one from the Open Quantum Materials Database"}, "ground_state": {"method": "r²SCAN", "program": "dft", "energy_above_hull_meV_per_atom": 70, "magnetic_order": "none"}, "notes_on_the_results": {"notes": ["The plasma frequency is 3.33 eV in the ab plane and 2.77 along c, with a root mean square of 3.15. On their own k-mesh, these sums have 1.67 states per eV and atom at the Fermi level.", "The resistivity times λ is 10.0 × 10⁻¹⁶ Ω m² in the ab plane and 15.8 along c, with a harmonic mean of 11.4."]}, "run_times": {"this_property": ["r²SCAN single point with band energies (12 atoms, 245 k-points, bands at 48 k-points): 24 s on 4 vCPUs (Intel Xeon).", "r²SCAN single point with band energies, 8 runs (12 atoms, 245 k-points): from 12 s (bands at 95 k-points) to 42 s (bands at 320 k-points) on 16 vCPUs (AMD EPYC), summing to 3.6 min.", "BoltzTraP2, band interpolation and Boltzmann transport, 5 runs (12 atoms): from 4 s (12 bands, 48 irreducible k-points) to 17 s (13 bands, 1,188 irreducible k-points) on 4 vCPUs (AMD EPYC), summing to 38 s.", "Together these used 61 vCPU-minutes."]}}